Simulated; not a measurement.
{"formula": "Ba6Au3P", "space_group": "P2_1/c", "property": "Mössbauer parameters", "of": {"nucleus": "197Au"}, "method": {"name": "r²SCAN", "program": "dft", "known_error": "Those of linear gold(I) were 11 to 38% too small, and those of square-planar gold(III) up to 1.9 mm/s off, most of all where the measured one is near zero."}, "notes": ["Spin–orbit coupling is left out, which can move the gradients at and beside Au. In our tests it moved some heavy elements' by next to nothing, and Bi's in Bi₂Se₃ by over half.", "Where the asymmetry is near 1, the signs and Vzz's axis say little.", "The line was fitted to shifts from −1.47 to +2.45 mm/s, so one outside that range may be further off."], "structure": {"cell": {"a": 7.97, "b": 8.695, "c": 14.25, "beta": 122.65}, "sites": [["Ba", "4e", 0.1092, 0.1773, 0.426], ["Ba", "4e", 0.2504, 0.6906, 0.423], ["Ba", "4e", 0.4075, 0.0541, 0.2566], ["Au", "2a", 0, 0, 0], ["Au", "4e", 0.1889, 0.1048, 0.7395], ["P", "2d", 0.5, 0, 0.5]], "relaxed_in": "r²SCAN", "starting_structure": "a calculated one from the Alexandria database"}, "values": {"sites": {"Au1": {"isomer_shift_mm_per_s": null, "quadrupole_splitting_mm_per_s": 1.33, "Vzz_1e21_V_per_m2": 11.6, "asymmetry": 0.71, "Vzz_axis": "at 14° to its shortest bond (to Ba)"}, "Au2": {"isomer_shift_mm_per_s": null, "quadrupole_splitting_mm_per_s": 1.51, "Vzz_1e21_V_per_m2": 12.6, "asymmetry": 0.92, "Vzz_axis": "at 17° to its shortest bond (to Ba)"}}}, "ground_state": {"method": "r²SCAN", "program": "dft", "energy_above_hull_meV_per_atom": 61, "magnetic_order": "none"}, "notes_on_the_results": {"notes": ["The parameters are for atoms at rest. Velocities are for the γ ray of 77.3 keV. The splitting has the sign of eQVzz, for the ground level's tabulated quadrupole moment Q of +547 mb (Stone, IAEA, INDC(NDS)-0833, 2021). A site's number counts its element's sites in the structure's order.", "At Au1 the isomer shift comes out as +8.94 mm/s.", "At Au2 the isomer shift comes out as +7.12 mm/s.", "By Löwdin's projections in the DFT code, Au1's d orbitals hold 9.71 electrons, and dxy + dx²−y² − (dxz + dyz)/2 − dz² is +0.01, with z along the axis of Vzz; Au2's d orbitals hold 9.74 electrons, and dxy + dx²−y² − (dxz + dyz)/2 − dz² is +0.01, with z along the axis of Vzz. These counts move charge from anions to cations, so they compare only between sites with like neighbours, and to about 0.03 electron. A positive imbalance makes Vzz more positive, but uneven p orbitals, which aren't counted, often outweigh it.", "The isomer shift is against a source in Pt, from the density at the nucleus by a straight line that is fitted to the measured shifts of 12 sites. It misses those by nearly a fifth of their range, so the shift isn't given as a value."]}, "run_times": {"this_property": ["r²SCAN single point with electric field gradients (20 atoms, 252 k-points): 2.2 min on 16 vCPUs (Intel Xeon).", "r²SCAN single point with electric field gradients on a coarser k-mesh as a check (20 atoms, 120 k-points): 2.0 min on 4 vCPUs (Intel Xeon).", "r²SCAN single point (20 atoms, 120 k-points): 62 s on 16 vCPUs (Intel Xeon).", "Together these used 59 vCPU-minutes."]}}